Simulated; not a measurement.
{"title": "In (adatom) + Si (top layer) → In (top layer) + Si (adatom), on Si(001)-2×1, strained by −1.5% in its plane, with its path", "sort": "an adatom's exchange into the top layer", "process": "epitaxy on Si from the vapour, or its doping, pretreatment or contamination", "equation": "In (adatom) + Si (top layer) → In (top layer) + Si (adatom)", "surface": "Si(001)-2×1, strained by −1.5% in its plane: rows of dimers, eight to a cell. It is clean. Before the step it holds one adatom, in the lowest place that was found outside the top layer. The displaced atom ends wherever the lowest path that was found leaves it, which needn't be its own lowest place.", "series": [{"series": "an adatom's exchange into the top layer, as the dopant changes (crystal: Si; face: (001)-2×1; cover: none; strain: strained by −1.5% in its plane)", "what_changes": "the dopant", "here": "In"}, {"series": "an adatom's exchange into the top layer, as the strain changes (dopant: In; crystal: Si; face: (001)-2×1; cover: none)", "what_changes": "the strain", "here": "strained by −1.5% in its plane"}], "method": {"slab": "The slab has 7 atomic layers, and was built, before its strain, at the bulk's r²SCAN+rVV10 lattice constants. Its lowest two layers are held, as is the underside's ending of H. The top's reconstruction and cover were chosen, and weren't tested against others. For this record DFT relaxed all but the 64 held atoms of the slab's 145 (InSi₁₁₂H₃₂), in a periodic cell of 15.14 by 15.14 Å at 90° (2.29 nm²) that is 22.5 Å high.", "dft": "Plane-wave PAW DFT in our DFT code, with a cutoff of 510 eV (around which the plane waves fade out), the single k-point (0.25, 0.25), Gaussian smearing of 0.02 eV and a dipole correction. Structures were converged on r²SCAN+rVV10's own forces, to 0.03 eV/Å unless a doubt says otherwise, by our optimiser, in which a learned potential only chooses the next point. Each energy is then a single point with a search for lower electronic states, magnetic ones included. The values in HSE06-D3(BJ), rev-vdW-DF2 and RPBE are such single points on r²SCAN+rVV10's structures, and not those methods' own minima or saddles. RPBE has no dispersion term, so can put a state that dispersion binds, as it does a large adsorbed molecule, far too high.", "search": "Paths were searched with the potential PET-MAD (PET-MAD-S 1.6, learned from r²SCAN without spin), with D3(BJ) added. It relaxed 30 chains of images to 5 given ends, and found 27 paths, repeats included. 4 of the lowest paths were then tried in DFT. The record gives one that runs downhill from the gas if there is one, and otherwise the lowest, preferring those without side reactions. Each saddle has a negative curvature in DFT, and was followed down on both sides. A lower path, or another reaction altogether, may exist.", "zero_point_terms": "They are harmonic, from the vibrations of 6 atoms at and around the reacting bonds, with all the others held. Each is for r²SCAN+rVV10's own states, and needn't suit a method whose value is between others. ", "warnings": "The optimiser's points go through the program's interface for dynamics, which can warn of a trajectory's energy whenever the search jumps to an unrelated structure. A real change of electronic state at a given structure shows against its single point, and is then listed as a doubt."}, "known_errors": ["This sort of step hasn't been checked against measurements. Where 17 of our saddles' energies from the gas were set against experiments, mostly for small molecules on silicon and metals, r²SCAN+rVV10 was off by 0.38 eV on average (70% of their mean size), and too low in 16. On the same structures the error was 0.30 eV (55%) in rev-vdW-DF2, 0.28 eV (51%) in RPBE.", "In 94 random steps of this kind, a second search with two to four times the tries found a path more than 0.1 eV lower, or one with no barrier, in 6, where barriers averaged 1.0 eV. Six slower ones hadn't ended, and neither search can find a mechanism that wasn't among its routes.", "On our structures, mostly of non-metals, VASP's single points repeated 133 of r²SCAN+rVV10's barriers to 0.008 eV on average (1% of their mean size), and 159 reaction energies to 0.012 eV (1%). A finer k-mesh moved such values by under 0.01 eV on average (under 1%), and by 0.17 eV at most.", "Energies are electronic ones, extrapolated to no smearing, with no zero-point, thermal or entropy terms and no spin–orbit coupling. They hold for this slab and coverage, and the slab's size wasn't varied for this case."], "doubts": ["Some of these results are doubtful; see the notes after them."], "reacting_bonds": {"site_and_mechanism": "the In adatom takes a top Si atom's place, and pushes it out onto the surface"}, "outcome": "4 saddles were found on the path.", "values": [{"quantity": "barrier", "definition": "The energy of saddle 2 less that of the surface before the step. It's the path's largest rise from a minimum to a later saddle.", "eV": {"r²SCAN+rVV10": 1.76, "HSE06-D3(BJ)": 1.98, "rev-vdW-DF2": 1.68, "RPBE": 1.69}, "agreement": "The slab's 3 methods with dispersion span 0.30 eV, or 17% of r²SCAN+rVV10's value.", "zero_point_term_to_add_eV": {"r²SCAN+rVV10": -0.02}}, {"quantity": "reverse barrier", "definition": "The energy of saddle 2 less that of the path's end. It's the largest such rise on the way back from the path's end.", "eV": {"r²SCAN+rVV10": 0.79, "HSE06-D3(BJ)": 0.91, "rev-vdW-DF2": 0.67, "RPBE": 0.64}, "agreement": "The slab's 3 methods with dispersion span 0.24 eV, or 30% of r²SCAN+rVV10's value.", "zero_point_term_to_add_eV": {"r²SCAN+rVV10": -0.02}}, {"quantity": "reaction energy", "definition": "The energy of the path's end less that of the surface before the step. It's negative where the step releases energy. The product is the minimum in which this path ends, and may not be the lowest.", "eV": {"r²SCAN+rVV10": 0.96, "HSE06-D3(BJ)": 1.07, "rev-vdW-DF2": 1.02, "RPBE": 1.05}, "agreement": "The slab's 3 methods with dispersion agree on the sign, and span 0.11 eV, or 11% of r²SCAN+rVV10's value. RPBE, without dispersion, has the same sign as r²SCAN+rVV10.", "zero_point_term_to_add_eV": {"r²SCAN+rVV10": 0.0}}, {"quantity": "reaction energy to the lowest product found", "definition": "The same equation's energy, to the lowest product found, which DFT relaxed from a like state that this or another case had reached on the same face. This case's series take this value. In it Si11 is bonded to Si4, Si16 and Si32; In145 is bonded to Si12, Si23 and Si27.", "eV": {"r²SCAN+rVV10": 0.63, "HSE06-D3(BJ)": 0.75, "rev-vdW-DF2": 0.72, "RPBE": 0.78}, "agreement": "The slab's 3 methods with dispersion agree on the sign, and span 0.12 eV, or 19% of r²SCAN+rVV10's value. RPBE, without dispersion, has the same sign as r²SCAN+rVV10."}], "rate_constants": {"about": "log₁₀ of rates in s⁻¹ over one saddle at one site, by harmonic transition-state theory. Each takes its method's energies, and r²SCAN+rVV10's quantum vibrations of the atoms that the zero-point terms cover, with those under 50 cm⁻¹ raised to that. The spread is that of the methods with dispersion. It isn't the whole error, since tunnelling, other paths, anharmonic motion and the other atoms' entropy are left out. None is given where a barrier is too low for the theory, or from a molecule that the method binds by under 3kT. They haven't been checked against measurements, and aren't rates of growth or etching.", "tables": [{"of": "From the surface before the step over saddle 2. ", "rates": [{"celsius": 400, "log10_per_second": {"r²SCAN+rVV10": -0.6, "HSE06-D3(BJ)": -2.3, "rev-vdW-DF2": -0.1, "RPBE": -0.1}, "spread_in_decades": 2.2}, {"celsius": 600, "log10_per_second": {"r²SCAN+rVV10": 2.4, "HSE06-D3(BJ)": 1.1, "rev-vdW-DF2": 2.8, "RPBE": 2.8}, "spread_in_decades": 1.7}, {"celsius": 800, "log10_per_second": {"r²SCAN+rVV10": 4.3, "HSE06-D3(BJ)": 3.2, "rev-vdW-DF2": 4.6, "RPBE": 4.6}, "spread_in_decades": 1.4}, {"celsius": 1000, "log10_per_second": {"r²SCAN+rVV10": 5.6, "HSE06-D3(BJ)": 4.7, "rev-vdW-DF2": 5.9, "RPBE": 5.8}, "spread_in_decades": 1.2}]}, {"of": "Backwards from the path's end over saddle 2. ", "rates": [{"celsius": 400, "log10_per_second": {"r²SCAN+rVV10": 6.9, "HSE06-D3(BJ)": 6.0, "rev-vdW-DF2": 7.9, "RPBE": 8.1}, "spread_in_decades": 1.9}, {"celsius": 600, "log10_per_second": {"r²SCAN+rVV10": 8.3, "HSE06-D3(BJ)": 7.6, "rev-vdW-DF2": 9.0, "RPBE": 9.2}, "spread_in_decades": 1.4}, {"celsius": 800, "log10_per_second": {"r²SCAN+rVV10": 9.1, "HSE06-D3(BJ)": 8.6, "rev-vdW-DF2": 9.7, "RPBE": 9.9}, "spread_in_decades": 1.1}, {"celsius": 1000, "log10_per_second": {"r²SCAN+rVV10": 9.7, "HSE06-D3(BJ)": 9.3, "rev-vdW-DF2": 10.2, "RPBE": 10.3}, "spread_in_decades": 0.9}]}]}, "notes": ["HSE06-D3(BJ)'s values are less sure, since the program warned of the surface before the step, saddle 1, saddle 2, saddle 3, saddle 4 and the path's end (dispersion reference change)."], "states": {"about": "All of these are r²SCAN+rVV10's, unless a key names another method. An atom's number is its place in the cell, and a bonded neighbour is any atom within about 1.3 times the sum of the covalent radii, which at a saddle can be a mere contact. Energies count from the surface before the step, with any arriving gas far away. An imaginary wavenumber is from DFT's curvature along a direction that the optimiser's model gave, so its size is a lower limit. Bader's charges are left out where their basins were doubtful, and on a slab with covalent bonds between like atoms, where their signs can mislead. Löwdin's are on another scale, and are too positive by the electrons that their orbitals miss, as their mean shows. Atoms' moments are Hirshfeld's. A slab's gap and edges are those of the whole thin slab at its k-points, surface states and underside included, so they aren't the material's own. Those points omit Γ, so they can overstate even the slab's gap, and serve only to compare states. The dipole is the whole cell's, and is positive where its positive end is on top.", "in_order": [{"state": "the surface before the step", "is": "a minimum", "energy_eV": 0.0, "bonded_neighbours_Å": {"Si12": "Si28 2.35, Si24 2.35, Si11 2.46, In145 2.72", "In145": "Si12 2.72, Si9 2.75"}, "loewdin_charges_e": {"Si12": 0.08, "In145": 0.38, "mean of all atoms": 0.04}, "moments_muB": {"cell": 1.0, "Si10": 0.59}, "gap_eV": {"r²SCAN+rVV10": 0.76, "HSE06-D3(BJ)": 1.12}, "band_edges_from_the_vacuum_eV": {"r²SCAN+rVV10": {"highest_filled": -5.16, "lowest_empty": -4.4}, "HSE06-D3(BJ)": {"highest_filled": -5.29, "lowest_empty": -4.17}}, "dipole_e_Å": -0.05}, {"state": "the path's start", "is": "a minimum", "energy_eV": 0.0}, {"state": "saddle 1", "is": "a saddle", "energy_eV": 1.4, "imaginary_wavenumber_per_cm": 122, "bonded_neighbours_Å": {"Si12": "Si28 2.32, Si11 2.53, Si16 2.74, In145 2.57", "In145": "Si12 2.57, Si9 2.76, Si24 2.80"}, "loewdin_charges_e": {"Si12": 0.08, "In145": 0.27, "mean of all atoms": 0.04}, "moments_muB": {"cell": 1.0, "Si10": 0.6}, "gap_eV": {"r²SCAN+rVV10": 0.72, "HSE06-D3(BJ)": 1.06}, "dipole_e_Å": -0.15, "other_bonds_since_the_reactants": "Si12–Si16 and Si24–In145 formed, and Si12–Si24 parted"}, {"state": "intermediate 1", "is": "a minimum", "energy_eV": 1.33, "other_bonds_since_the_reactants": "Si12–Si16 and Si24–In145 formed, and Si12–Si24 parted"}, {"state": "saddle 2", "is": "a saddle", "energy_eV": 1.76, "imaginary_wavenumber_per_cm": 23, "bonded_neighbours_Å": {"Si12": "Si16 2.46, Si11 2.47, Si28 2.64, In145 2.47", "In145": "Si12 2.47, Si24 2.51, Si28 2.73"}, "loewdin_charges_e": {"Si12": 0.06, "In145": 0.23, "mean of all atoms": 0.04}, "moments_muB": {"cell": 1.0, "Si4": 0.17, "Si16": 0.17, "Si12": 0.12}, "gap_eV": {"r²SCAN+rVV10": 0.2, "HSE06-D3(BJ)": 0.44}, "dipole_e_Å": -0.22, "other_bonds_since_the_reactants": "Si12–Si16, Si24–In145 and Si28–In145 formed, and Si9–In145 and Si12–Si24 parted"}, {"state": "intermediate 2", "is": "a minimum", "energy_eV": 1.17, "other_bonds_since_the_reactants": "Si11–In145, Si12–Si15, Si24–In145 and Si28–In145 formed, and Si9–In145, Si12–Si24 and Si12–Si28 parted"}, {"state": "saddle 3", "is": "a saddle", "energy_eV": 1.42, "imaginary_wavenumber_per_cm": 242, "bonded_neighbours_Å": {"Si12": "Si11 2.30, Si15 2.53, In145 2.70", "In145": "Si28 2.57, Si24 2.57, Si12 2.70, Si11 2.86"}, "loewdin_charges_e": {"Si12": 0.11, "In145": 0.21, "mean of all atoms": 0.04}, "moments_muB": {"cell": 1.0, "Si12": 0.23, "Si16": 0.21}, "gap_eV": {"r²SCAN+rVV10": 0.25, "HSE06-D3(BJ)": 0.45}, "dipole_e_Å": -0.18, "other_bonds_since_the_reactants": "Si11–In145, Si12–Si15, Si24–In145 and Si28–In145 formed, and Si9–In145, Si12–Si24 and Si12–Si28 parted"}, {"state": "intermediate 3", "is": "a minimum", "energy_eV": 1.36, "other_bonds_since_the_reactants": "Si11–In145, Si12–Si15, Si12–Si27, Si24–In145 and Si28–In145 formed, and Si9–In145, Si12–Si24 and Si12–Si28 parted"}, {"state": "saddle 4", "is": "a saddle", "energy_eV": 1.43, "imaginary_wavenumber_per_cm": 117, "bonded_neighbours_Å": {"Si12": "Si11 2.30, Si15 2.34, Si27 2.57", "In145": "Si28 2.50, Si24 2.52, Si11 2.65"}, "loewdin_charges_e": {"Si12": 0.14, "In145": 0.29, "mean of all atoms": 0.04}, "moments_muB": {"cell": -1.0, "Si12": -0.35, "Si11": -0.13, "Si15": -0.12}, "gap_eV": {"r²SCAN+rVV10": 0.29, "HSE06-D3(BJ)": 0.61}, "dipole_e_Å": -0.14, "other_bonds_since_the_reactants": "Si11–In145, Si12–Si15, Si12–Si27, Si24–In145 and Si28–In145 formed, and Si9–In145, Si12–Si24, Si12–Si28 and Si12–In145 parted"}, {"state": "the path's end", "is": "a minimum", "energy_eV": 0.96, "bonded_neighbours_Å": {"Si12": "Si11 2.35, Si15 2.37, Si27 2.45", "In145": "Si28 2.50, Si24 2.51, Si11 2.64"}, "loewdin_charges_e": {"Si12": 0.12, "In145": 0.27, "mean of all atoms": 0.04}, "moments_muB": {"cell": 1.0, "Si12": 0.39}, "gap_eV": {"r²SCAN+rVV10": 0.45, "HSE06-D3(BJ)": 0.75}, "dipole_e_Å": -0.15, "other_bonds_since_the_reactants": "Si11–In145, Si12–Si15, Si12–Si27, Si24–In145 and Si28–In145 formed, and Si9–In145, Si12–Si24, Si12–Si28 and Si12–In145 parted"}]}, "structures": {"about": "Positions in Å of the reacting groups and the atoms that hold them, with the vacuum along +z. The slab is periodic in its plane, so two bonded atoms may be printed a cell apart. The minima and saddles are r²SCAN+rVV10's.", "the path's start": "Si9 15.70 7.57 15.11; Si11 8.28 7.58 15.49; Si12 10.68 7.57 14.90; Si15 8.59 11.35 14.64; Si16 10.82 11.33 15.35; Si24 11.26 5.57 13.82; Si27 7.71 9.32 13.94; Si28 11.26 9.57 13.82; In145 13.13 7.57 16.08", "saddle 1": "Si9 15.56 7.51 15.07; Si11 8.11 7.82 15.55; Si12 10.55 8.47 15.61; Si15 8.46 11.42 14.54; Si16 10.65 11.19 15.31; Si24 11.41 5.61 13.97; Si27 7.63 9.39 13.83; Si28 11.20 9.55 13.66; In145 12.86 7.35 15.61", "saddle 2": "Si9 15.68 7.55 15.37; Si11 7.96 7.94 15.48; Si12 10.03 9.10 16.15; Si15 8.36 11.51 14.47; Si16 10.55 11.32 15.21; Si24 11.40 5.34 13.83; Si27 7.57 9.47 13.76; Si28 11.14 9.55 13.79; In145 11.56 7.34 15.34", "saddle 3": "Si9 15.75 7.59 15.38; Si11 7.67 7.60 15.08; Si12 8.62 9.15 16.50; Si15 8.53 11.17 14.98; Si16 10.86 11.49 15.23; Si24 11.21 5.59 13.96; Si27 7.66 9.41 13.66; Si28 11.38 9.76 13.81; In145 10.52 7.76 15.18", "saddle 4": "Si9 15.73 7.58 15.37; Si11 8.10 7.54 15.19; Si12 7.97 9.55 16.31; Si15 8.49 11.36 14.92; Si16 10.85 11.50 15.49; Si24 11.29 5.43 13.90; Si27 7.73 9.40 13.75; Si28 11.38 9.84 13.91; In145 10.73 7.65 14.94", "the path's end": "Si9 15.74 7.58 15.37; Si11 8.14 7.68 15.19; Si12 7.13 9.64 16.00; Si15 8.50 11.27 14.96; Si16 10.86 11.47 15.48; Si24 11.30 5.40 13.91; Si27 7.67 9.42 13.63; Si28 11.38 9.81 13.91; In145 10.76 7.62 14.94"}, "notes_on_the_results": {"doubts": ["The program warned of the lowest product in HSE06-D3(BJ) (dispersion reference change)."]}, "run_times": ["relaxations with the learned potential PET-MAD and D3(BJ), 5 runs (145 atoms): 95 to 259 s each on 8 vCPUs (AMD EPYC, Intel Xeon).", "r²SCAN+rVV10 relaxation in our DFT code, with the learned potential PET-MAD choosing the steps, 11 runs (145 atoms): 182 to 1,182 s each on 16 vCPUs (AMD EPYC).", "r²SCAN+rVV10 single point in our DFT code, with a search for lower electronic states, 20 runs (145 atoms): 124 to 965 s each on 16 vCPUs (AMD EPYC, Intel Xeon).", "search for the step's paths with the learned potential PET-MAD and D3(BJ) (145 atoms): 9,787 s on 16 vCPUs (AMD EPYC).", "r²SCAN+rVV10 search for saddles and their ends in our DFT code, with the learned potential PET-MAD choosing the steps (145 atoms): 19,758 s on 16 vCPUs (AMD EPYC).", "rev-vdW-DF2 single point in our DFT code, with a search for lower electronic states, 2 runs (145 atoms): 85 to 121 s each on 16 vCPUs (AMD EPYC).", "RPBE single point in our DFT code, with a search for lower electronic states, 2 runs (145 atoms): 68 to 101 s each on 16 vCPUs (AMD EPYC).", "HSE06-D3(BJ) single point in our DFT code, with a search for lower electronic states (145 atoms): 23 s on one H100.", "HSE06-D3(BJ) single point in our DFT code, with a search for lower electronic states (145 atoms): 20 s on one H200.", "rev-vdW-DF2 single points on 5 structures in our DFT code, with a search for lower electronic states (145 atoms): 836 s on 16 vCPUs (AMD EPYC).", "RPBE single points on 5 structures in our DFT code, with a search for lower electronic states (145 atoms): 707 s on 16 vCPUs (AMD EPYC).", "HSE06-D3(BJ) single points on 5 structures in our DFT code, with a search for lower electronic states (145 atoms): 110 s on one H200.", "r²SCAN+rVV10 force constants by finite differences in our DFT code, 6 runs (145 atoms): 897 to 1,528 s each on 16 vCPUs (AMD EPYC, Intel Xeon)."]}